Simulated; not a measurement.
{"formula": "Rh5In6", "space_group": "Immm", "property": "optical response and colour of a metal", "method": {"name": "r²SCAN", "program": "dft", "known_error": "In our tests on 21 metals, its reflectance near 633 nm missed the measured one by 4 percentage points in the median, but by 19 to 28 in copper, TiN and AuAl₂, and in an earlier test by 38 in VN."}, "notes": ["The spectrum is that of independent particles, without local fields or spin–orbit coupling. The free electrons' damping isn't calculated, but taken as 0.1 eV. The transitions between bands are smeared by 0.1 eV, and their lifetimes, which would smooth peaks and dips, are left out.", "A reflectance is a flat surface's at normal incidence, and the colour is that of its mirror reflection in daylight. They and ε are means over polarisations. The film is free-standing and has that mean ε, and the sunlight is AM1.5G. The sphere is far smaller than the wavelength, and a value for a range is a mean over photon energy.", "The lowest plasmon is taken as the first energy at which ε₁ rises through zero with an ε₂ under 2, or under 5 if that zero is sharp. The strongest peak of energy loss can lie far higher. Over 8 eV ε₁ often grazes zero, so the plasmon can be many eV wide, and another zero could have counted. Its energy hasn't been tested against measurement."], "values": {"unscreened_plasma_energy_of_free_electrons_eV": 3.92, "least_unscreened_plasma_energy_over_polarisations_eV": 3.27, "polarisation_of_plasmon_and_onset": "along a", "lowest_plasmon_eV": 12.43, "interband_onset_eV": null, "reflectance_percent": {"450 nm": 42, "550 nm": 48, "633 nm": 51, "650 nm": 52}, "permittivity_at_633_nm": {"ε1": -2.4, "ε2": 13}, "interband_ε2": {"0.5 eV": 63, "0.75 eV": 34, "1 eV": 30, "1.25 eV": 26, "1.5 eV": 20, "2 eV": 13, "3 eV": 9.2, "5 eV": 8.7}, "plasmonic_quality_−ε1/ε2_at_633_nm": 0.18, "colour_CIELAB": {"L*": 75, "a*": 2, "b*": 6, "C*": 7}, "sunlight_absorbed_by_an_opaque_piece_percent": 43, "daylight_through_a_10_nm_film_percent": 35, "width_of_hyperbolic_range_eV": 0.0, "absorption_of_a_small_sphere_in_water_um2_per_um3": {"400 to 700 nm": 22, "700 to 1350 nm": 6.2}, "mean_interband_ε2_from_800_to_2500_nm": 31}, "structure": {"cell": {"a": 4.544, "b": 6.259, "c": 13.631}, "sites": [["Rh", "2a", 0, 0, 0], ["Rh", "4i", 0, 0, 0.3291], ["Rh", "4j", 0.5, 0, 0.1629], ["In", "4h", 0, 0.2389, 0.5], ["In", "8l", 0, 0.2558, 0.1633]], "relaxed_in": "r²SCAN", "starting_structure": "a calculated one from the Alexandria database"}, "ground_state": {"method": "r²SCAN", "program": "dft", "energy_above_hull_meV_per_atom": 6, "magnetic_order": "none"}, "notes_on_the_results": {"notes": ["The free electrons' plasma energy is 3.92 eV (4.9 along a, 3.3 along b and 3.3 along c). The plasmon is given for light polarised along a, where the crystal conducts best. That polarisation's ε₁ first rises through zero at 3.25 eV, but with an ε₂ of 6.9 that is too damped to count as a plasmon. The lowest zero that is sharp, or has little loss, is the plasmon at 12.43 eV.", "Up to 8 eV, the mean ε₂ of the transitions between bands has local peaks of 9.7 at 4.8 eV and 9.6 at 6.5 eV. For light polarised along a, the ε₂ of the transitions between bands is already over 1 at 0.3 eV, the lowest energy that is looked at, so no onset is given. A clear window, in which it stays under 1 just above the plasmon, is looked for only where the plasmon lies under 5 eV.", "At 633 nm, depending on the polarisation, it reflects 51% along a, 49% along b and 54% along c, a contrast of 5 points.", "Between 0.5 and 5 eV, a small sphere of it in water absorbs with its most prominent peak at 3.53 eV, where its cross-section for each volume is 37 μm² per μm³ and ε is −0.19 + 7.1i for the polarisation that absorbs most. By 5 eV that cross-section has risen further, to 47. The sphere's plasmon needs ε₁ near −3.5 and a small ε₂.", "From 2.44 eV to 3.56 eV, ε₁ is negative for one polarisation and positive for another, and that is the widest of several such stretches. But to count as hyperbolic it has to be larger in size than ε₂ in both, and no such range is 0.05 eV wide. Within that stretch it comes nearest at 2.96 eV, where ε is −1.4 + 8.8i along a, 1.4 + 8.7i along b and 0.49 + 11i along c.", "The remaining notes are on the crystal's structure and ground state.", "The crystal lies 6 meV per atom above another structure of this formula, one from our own calculations in space group P-3m1."]}, "run_times": {"this_property": ["r²SCAN single point with independent-particle optics (11 atoms, 320 k-points, 160-point k-mesh for the optics, 166 bands, k·p interpolation between the k-points): 2.5 min on 4 vCPUs (AMD EPYC)."]}}